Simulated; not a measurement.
{"formula": "YAuO3", "space_group": "P2_1/m", "property": "relaxed structure and formation energy", "method": {"name": "r²SCAN", "program": "our DFT code", "known_error": "On oxides and halides in our tests, it missed measured formation enthalpies by 0.07 eV per atom and volumes by 1% on average. Its competing phases and elements may have used any of our builds. Put on one zero, their energies agreed within 0.13 meV per atom in nine of ten, but about one magnetic run in fifty ended in another state."}, "notes": ["A learned potential took the relaxation's first steps, and DFT finished it. No distortion of lower symmetry was looked for, except any that an order of spins or orbitals brings, so the crystal may be unstable against one.", "The values with spin–orbit coupling rest on a further run, with no atom moved. All the others leave it out. In our tests on six compounds, our DFT code and VASP differed by 0.01 eV per atom on average in the coupling's effect on the formation energy.", "The hull is built from a list of measured and predicted phases of these elements, in the same method. Most of those were relaxed by a learned potential and then loosely by DFT, which in a few left the potential's cell as it was.", "In our tests the cohesive energies of 22 transition metals missed by 0.4 eV per atom on average, and a compound carries its elements' errors in proportion.", "A label such as O1 counts that element's sites, in the structure's order.", "The formation energy is relative to hcp Y (ferromagnetic in r²SCAN, unlike the real metal; the moments lower that metal by about 40 meV per Y atom), fcc Au and O₂ molecules.", "In our tests on compounds of Rh, Ir, Pd, Pt or Au with oxygen or a halogen, the gap in r²SCAN was typically 30 to 50% narrower than HSE06's, which may itself be too wide."], "values": {"formation_energy_eV_per_atom": -2.074, "energy_above_hull_meV_per_atom": 6, "cohesive_energy_eV_per_atom": 5.29, "band_gap_eV": 1.46, "gap_is_direct": false, "least_direct_gap_eV": 1.55, "density_g_per_cm3": 8.66, "volume_Å3_per_atom": 12.8, "magnetic_order": "none", "formation_energy_with_spin_orbit_eV_per_atom": -2.094, "band_gap_with_spin_orbit_eV": 1.55, "least_direct_gap_with_spin_orbit_eV": 1.64, "dimensions_of_bonding": 3, "is_polar": false, "nearest_neighbours_Å": {"Au–O": 1.99, "Y–O": 2.31}, "neighbours": {"Y": "8 O (7 at 2.31 to 2.41 and 1 at 2.70 Å) and 4 Au (2 at 3.35 and 2 at 3.38 Å)", "Au": "4 O (2 at 1.99 and 2 at 2.02 Å) and 4 Y (2 at 3.35 and 2 at 3.38 Å) [AuO₄ square, angles 84 to 96°]", "O1": "2 Au at 2.02 Å (114° apart) and 2 Y at 2.41 and 2.70 Å", "O2": "1 Au at 1.99 Å and 3 Y (1 at 2.31, 1 at 2.32 and 1 at 2.39 Å)"}, "shortest_distances_of_other_pairs_Å": {"Au–Au": 3.39, "Y–Y": 3.42}, "lowest_mixture_of_other_formulas": [{"formula": "Y6Au11O24", "space_group": "P-1", "share_of_atoms": 0.607, "formation_energy_eV_per_atom": -1.546, "structure_is_by_analogy": true}, {"formula": "Y3AuO6", "space_group": "P-1", "share_of_atoms": 0.37, "formation_energy_eV_per_atom": -3.003, "structure_is_by_analogy": true}, {"formula": "O2", "space_group": "C2/m", "share_of_atoms": 0.022, "formation_energy_eV_per_atom": -0.028, "structure_is_from": "the Materials Project"}], "energy_above_that_mixture_meV_per_atom": -22}, "structure": {"cell": {"a": 3.423, "b": 6.778, "c": 5.52, "beta": 91.15}, "sites": [["Y", "2e", 0.2651, 0.25, 0.506], ["Au", "2a", 0, 0, 0], ["O", "2e", 0.8178, 0.25, 0.1636], ["O", "4f", 0.2441, 0.556, 0.3236]], "relaxed_in": "r²SCAN", "before_relaxation": {"source": "a calculated one from the Alexandria database", "space_group": "P2_1/m", "cell": {"a": 3.493, "b": 6.847, "c": 5.663, "beta": 93.88}, "sites": [["Y", "2e", 0.2552, 0.25, 0.5109], ["Au", "2a", 0, 0, 0], ["O", "2e", 0.8228, 0.25, 0.1594], ["O", "4f", 0.2374, 0.556, 0.3291]]}}, "notes_on_the_results": {"notes": ["Through its 8 O, Y shares faces with 2 Y, edges with 4 Y and 2 Au, and corners with 6 Au. Through its 4 O, Au shares edges with 2 Y, and corners with 6 Y and 2 Au (Au–O–Au 114°).", "The crystal lies 6 meV per atom above another structure of this formula, one built by analogy with a form of LaAuO₃, in space group Pbcm. That structure has a formation energy of −2.080 eV per atom and 13.4 Å³ per atom, and is listed with 20 atoms in its primitive cell. On its own mesh of k-points, that structure's gap is 2.5 eV in r²SCAN.", "No moments survive from a start with parallel spins.", "The band gap is indirect, from the zone-boundary point k = (0, 0, 0.5) to a point near k = (0.21, 0, −0.5). The least direct gap lies at a point near k = (0.12, 0, 0.43). Here k is in the reciprocal axes of the conventional cell."]}, "run_times": {"relaxation_and_ground_state": ["The learned potential PET-MAD, first guess at the structure, which DFT may not use (10 atoms): 17 s on 4 vCPUs (AMD EPYC).", "Our DFT code, r²SCAN single point, 3 runs (10 atoms): from 6 s (54 k-points) to 14 s (280 k-points) on 4 vCPUs (AMD EPYC), summing to 34 s.", "Our DFT code, r²SCAN relaxation (10 atoms, 64 k-points, 6 steps): 11 s on 4 vCPUs (AMD EPYC).", "Our DFT code, r²SCAN single point with band energies, 3 runs (10 atoms, 64 k-points): from 8 s (bands at 26 k-points) to 14 s (bands at 128 k-points) on 4 vCPUs (AMD EPYC), summing to 31 s.", "Our DFT code, r²SCAN+SOC single point with band energies (10 atoms, 54 k-points, bands at 15 k-points): 7 s on 16 vCPUs (AMD EPYC).", "Together these used 8.1 vCPU-minutes."]}}